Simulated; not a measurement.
{"formula": "Ca2NiIr3Sn4", "space_group": "P-4m2", "property": "magnetic ground state among collinear orders", "method": {"name": "r²SCAN", "program": "dft", "known_error": "On metals of V to Ni other than oxides and halides in our tests, it told rightly whether a magnet has a net moment or is an antiferromagnet in 82 of 96, made strong magnets' net moments 14% too large on average, and gave moments to 13 of 22 that have no magnetic order. Its competing phases and elements may have used any of our builds. Put on one zero, their energies agreed within 0.13 meV per atom in nine of ten, but about one magnetic run in fifty ended in another state."}, "notes": ["The moments are spins alone, and a site's is that within a sphere whose radius is about 0.4 of its atom's shortest bond.", "A label such as Ir1 counts that element's sites, in the structure's order.", "The values with spin–orbit coupling rest on a further run, with no atom moved and the spins started along c. All the others leave it out.", "Moments that are too large can reverse the polarisation's sign, as they do in iron.", "In our tests r²SCAN made most magnetic metals' net moments too large, a few by over half. A weak moment can be several times too large, and even a large one may not be real."], "caution": "Some of these results are doubtful; see the notes after them.", "values": {"magnetic_order": "ferromagnetic", "kind_of_order_is_decided_in_this_method": false, "net_moment_μB_per_formula_unit": 0.48, "magnetisation_T": 0.026, "site_moments_μB": {"Ni": 0.36, "Ir1": 0.13}, "spin_polarisation_at_fermi_level_percent": -1, "with_spin_orbit": {"sizes_of_spin_moments_μB": {"Ni": 0.29}, "net_spin_moment_μB_per_formula_unit": 0.31}, "without_it_on_the_same_k_points": {"sizes_of_spin_moments_μB": {"Ni": 0.3}, "net_spin_moment_μB_per_formula_unit": 0.3}, "list_of_orders": [{"order": "spins opposed in none of the Ni–Ni pairs at 4.41 Å and all at 10.90 Å", "energy_meV_per_magnetic_atom": -1.0}, {"order": "parallel spins", "energy_meV_per_magnetic_atom": 0}, {"order": "spins opposed in all of the Ni–Ni pairs at 4.41 Å and none at 10.90 Å", "energy_meV_per_magnetic_atom": 1.7}, {"order": "spins opposed in all of the Ni–Ni pairs at 4.41 Å and all at 10.90 Å", "energy_meV_per_magnetic_atom": 1.8}]}, "structure": {"cell": {"a": 4.412, "c": 10.904}, "sites": [["Ca", "2g", 0, 0.5, 0.2429], ["Ni", "1a", 0, 0, 0], ["Ir", "1b", 0.5, 0.5, 0], ["Ir", "2g", 0, 0.5, 0.6354], ["Sn", "1c", 0.5, 0.5, 0.5], ["Sn", "1d", 0, 0, 0.5], ["Sn", "2g", 0, 0.5, 0.8743]], "relaxed_in": "r²SCAN", "starting_structure": "a calculated one from the Alexandria database"}, "ground_state": {"method": "r²SCAN", "program": "dft", "energy_above_hull_meV_per_atom": 65}, "notes_on_the_results": {"notes": ["By their coarse meshes of k-points, the list's energies can be several meV off.", "The polarisation is averaged over about 0.1 eV, and is negative since it favours the minority spin.", "The magnetic order is undecided, since the lowest states are too close to rank with confidence. One of them has opposed spins and no net moment, and the values are for another. DFT often gives a metal weak moments that the real one lacks, so this one's may not be real.", "This is the lowest state found from eight collinear starts. The list's distances and energies, per Ni, are from rougher runs with fewer k-points, on the structure relaxed from parallel spins. With the full k-points, and relaxed only where that promised a gain, the best other state lies 0.8 meV per Ni higher. The list leaves out the state without moments, which lies at +10.1.", "Its states at the Fermi level have no value with spin–orbit coupling, since the ground state and the further runs with it and without it don't all have the same net moment, which may or may not be the coupling's doing."]}}